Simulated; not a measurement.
{"formula": "Ba2Pd6InSb", "space_group": "R-3m", "property": "optical response and colour of a metal", "method": {"name": "r²SCAN", "program": "dft", "known_error": "In our tests on 21 metals, its reflectance near 633 nm missed the measured one by 4 percentage points in the median, but by 19 to 28 in copper, TiN and AuAl₂, and in an earlier test by 38 in VN."}, "notes": ["The spectrum is that of independent particles, without local fields or spin–orbit coupling. The free electrons' damping isn't calculated, but taken as 0.1 eV. The transitions between bands are smeared by 0.1 eV, and their lifetimes, which would smooth peaks and dips, are left out.", "A reflectance is a flat surface's at normal incidence, and the colour is that of its mirror reflection in daylight. They and ε are means over polarisations. The film is free-standing and has that mean ε, and the sunlight is AM1.5G. The sphere is far smaller than the wavelength, and a value for a range is a mean over photon energy."], "caution": "Some of these results are doubtful; see the notes after them.", "values": {"unscreened_plasma_energy_of_free_electrons_eV": null, "polarisation_of_plasmon_and_onset": "none, as they are those of the mean ε", "lowest_plasmon_eV": null, "interband_onset_eV": null, "reflectance_percent": {"450 nm": 49, "550 nm": 50, "633 nm": 51, "650 nm": 50}, "permittivity_at_633_nm": {"ε1": 1.0, "ε2": 16}, "interband_ε2": {"0.5 eV": 29, "0.75 eV": 38, "1 eV": 37, "1.25 eV": 23, "1.5 eV": 18, "2 eV": 16, "3 eV": 8.0, "5 eV": 4.5}, "colour_CIELAB": {"L*": 76, "a*": 0, "b*": 1, "C*": 1}, "sunlight_absorbed_by_an_opaque_piece_percent": 48, "daylight_through_a_10_nm_film_percent": 30, "width_of_hyperbolic_range_eV": 0.0, "absorption_of_a_small_sphere_in_water_um2_per_um3": {"400 to 700 nm": 23, "700 to 1350 nm": 5.7}, "mean_interband_ε2_from_800_to_2500_nm": 30}, "structure": {"cell": {"a": 6.934, "c": 17.783}, "sites": [["Ba", "6c", 0, 0, 0.2782], ["Pd", "18h", 0.1313, 0.8687, 0.1196], ["In", "3a", 0, 0, 0], ["Sb", "3b", 0, 0, 0.5]], "relaxed_in": "r²SCAN", "starting_structure": "a calculated one from the Alexandria database"}, "ground_state": {"method": "r²SCAN", "program": "dft", "energy_above_hull_meV_per_atom": 80, "magnetic_order": "none"}, "notes_on_the_results": {"notes": ["In this method it is a semimetal, whose few free carriers depend on how the Fermi level is smeared. Their plasma energy comes out about 1.4 eV (1.5 across c and 1.0 along c), which is too rough to count as a value, and the plasmon gets none either.", "Up to 8 eV, the mean ε₂ of the transitions between bands has a local peak of 41 at 0.9 eV. It is already over 1 at 0.3 eV, the lowest energy that is looked at, so no onset is given.", "At 633 nm, by axis, ε is −2.1 + 16i across c and 7.2 + 17i along c. Depending on the polarisation, it reflects 53% across c and 46% along c, a contrast of 7 points.", "Between 0.5 and 5 eV, a small sphere of it in water absorbs with its most prominent peak at 3.48 eV, where its cross-section for each volume is 56 μm² per μm³ and ε is −0.80 + 5.0i for the polarisation that absorbs most. The sphere's plasmon needs ε₁ near −3.5 and a small ε₂.", "From 0.98 eV to 2.42 eV, ε₁ is negative for one polarisation and positive for another, and that is the widest of several such stretches. But to count as hyperbolic it has to be larger in size than ε₂ in both, and no such range is 0.05 eV wide. Within that stretch it comes nearest at 2.12 eV, where ε is −3.5 + 13i across c and 7.7 + 18i along c.", "The remaining notes are on the crystal's structure and ground state.", "The crystal's relaxation began in space group C2/m with 10 atoms in the primitive cell, and ended within 0.03 Å of the higher symmetry of space group R-3m."]}, "run_times": {"this_property": ["r²SCAN single point with independent-particle optics (10 atoms, 288 k-points, 144-point k-mesh for the optics, 188 bands, k·p interpolation between the k-points): 81 s on 16 vCPUs (Intel Xeon)."]}}